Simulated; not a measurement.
{"formula": "C12H14Cl2N2OS", "space_group": "P-1", "property": "Bader charges", "method": {"name": "r²SCAN+rVV10, with Bader's analysis of the density", "program": "our DFT code", "known_error": "In our tests on over 100 crystals, our DFT code's and VASP's mean charges of an element differed by 0.01 e in the median, and by about 0.3 e at most, in perchlorates, where our DFT code's match a calculation with all the electrons."}, "notes": ["Sites are numbered by element in the order of the structure's list, and are given only where an element's atoms differ by 0.05 e or more.", "A Bader charge is not an oxidation state: in a salt it's usually smaller, and in an alloy it also counts how the atoms share the space.", "Our own script averages the atoms' charges, and gives any maximum of the density on a bond between two like atoms of a non-metal or metalloid to those atoms.", "The remaining notes are on the crystal's structure and ground state.", "In a crystal of molecules, the gap in r²SCAN+rVV10 was typically 35 to 45% narrower than by G₀W₀ in our tests."], "structure": {"cell": {"a": 5.641, "b": 10.492, "c": 11.643, "alpha": 89.8, "beta": 86.1, "gamma": 78.21}, "sites": [["C", "2i", 0.0083, 0.2666, 0.4485], ["C", "2i", 0.0288, 0.886, 0.7021], ["C", "2i", 0.0961, 0.8315, 0.5924], ["C", "2i", 0.152, 0.1573, 0.2305], ["C", "2i", 0.1851, 0.3084, 0.3785], ["C", "2i", 0.2059, 0.4663, 0.7718], ["C", "2i", 0.2262, 0, 0.8389], ["C", "2i", 0.2569, 0.2269, 0.7892], ["C", "2i", 0.2602, 0.2542, 0.2702], ["C", "2i", 0.2607, 0.366, 0.9656], ["C", "2i", 0.3314, 0.3472, 0.8365], ["C", "2i", 0.392, 0.6724, 0.1878], ["H", "2i", 0.0091, 0.4821, 0.7873], ["H", "2i", 0.0428, 0.6928, 0.4662], ["H", "2i", 0.068, 0.3672, 0.9852], ["H", "2i", 0.1306, 0.0677, 0.6849], ["H", "2i", 0.2104, 0.112, 0.147], ["H", "2i", 0.249, 0.4559, 0.6793], ["H", "2i", 0.2644, 0.5528, 0.8019], ["H", "2i", 0.2963, 0.4595, 0.9927], ["H", "2i", 0.2946, 0.7577, 0.1442], ["H", "2i", 0.3652, 0.2912, 0.0178], ["H", "2i", 0.3322, 0.5865, 0.1573], ["H", "2i", 0.3419, 0.6833, 0.2799], ["H", "2i", 0.3825, 0.1195, 0.9309], ["H", "2i", 0.4052, 0.2849, 0.2187], ["O", "2i", 0.1714, 0.2264, 0.6952], ["N", "2i", 0.1296, 0.9896, 0.7384], ["N", "2i", 0.2958, 0.1173, 0.8572], ["S", "2i", 0.267, 0.8856, 0.9403], ["Cl", "2i", 0.3082, 0.8894, 0.5035], ["Cl", "2i", 0.3192, 0.4301, 0.4284]], "relaxed_in": "r²SCAN+rVV10", "starting_structure": "a measured one from the Crystallography Open Database"}, "values": {"mean_charges_e": {"C": 0.24, "H": 0.11, "O": -1.22, "N": -1.32, "S": -0.01, "Cl": -0.23}, "charges_of_unlike_sites_e": {"C1": 0.08, "C2": 0.44, "C3": 0.07, "C4": 0.0, "C5": 0.06, "C6": -0.01, "C7": 0.74, "C8": 1.45, "C9": 0.02, "C10": -0.04, "C11": 0.07, "C12": -0.03, "H1": 0.01, "H2": 0.13, "H3": 0.02, "H4": 0.52, "H5": 0.09, "H6": 0.04, "H7": 0.01, "H8": 0.01, "H9": 0.01, "H10": 0.02, "H11": 0.01, "H12": 0.04, "H13": 0.47, "H14": 0.09, "N1": -1.35, "N2": -1.3}, "mean_basin_volumes_Å3": {"C": 9.2, "H": 6.2, "O": 17.4, "N": 13.8, "S": 30.3, "Cl": 30.2}}, "ground_state": {"method": "r²SCAN+rVV10", "program": "our DFT code", "energy_above_hull_meV_per_atom": 233, "magnetic_order": "none"}, "run_times": {"this_property": ["Our DFT code, r²SCAN+rVV10 single point with Bader charges (64 atoms, 72 k-points): 78 s on 16 vCPUs (Intel Xeon)."]}}